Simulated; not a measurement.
{"formula": "EuI2", "space_group": "Pnma", "property": "Bader charges", "method": {"name": "r²SCAN+rVV10, with Bader's analysis of the density", "program": "our DFT code", "known_error": "In our tests on over 100 crystals, our DFT code's and VASP's mean charges of an element differed by 0.01 e in the median, and by about 0.3 e at most, in perchlorates, where our DFT code's match a calculation with all the electrons."}, "notes": ["A Bader charge is not an oxidation state: in a salt it's usually smaller, and in an alloy it also counts how the atoms share the space.", "Our own script averages the atoms' charges, and gives any maximum of the density on a bond between two like atoms of a non-metal or metalloid to those atoms.", "The values leave out spin–orbit coupling.", "The remaining notes are on the crystal's structure and ground state.", "r²SCAN can make the volume of a compound of divalent Eu 5% too small.", "r²SCAN puts europium's filled 4f states too high, so the real gap may be much wider than r²SCAN's.", "With spin–orbit coupling a gap in r²SCAN+rVV10 is usually too narrow, so it needn't be nearer the real one than the gap without.", "r²SCAN+rVV10 can choose the wrong magnetic order, or give one to a crystal that really has none."], "values": {"mean_charges_e": {"Eu": 1.48, "I": -0.74}, "mean_basin_volumes_Å3": {"Eu": 22.5, "I": 49.1}}, "structure": {"cell": {"a": 12.216, "b": 4.788, "c": 8.337}, "sites": [["Eu", "4c", 0.1729, 0.25, 0.129], ["I", "4c", 0.3815, 0.25, 0.8815], ["I", "4c", 0.3938, 0.25, 0.3712]], "relaxed_in": "r²SCAN+rVV10", "starting_structure": "a measured one from the Crystallography Open Database"}, "ground_state": {"method": "r²SCAN+rVV10", "program": "our DFT code", "energy_above_hull_meV_per_atom": 0, "magnetic_order": "ferromagnetic"}, "run_times": {"this_property": ["Our DFT code, r²SCAN+rVV10 single point with Bader charges (12 atoms, 96 k-points, spin-polarised): 56 s on 16 vCPUs (AMD EPYC)."]}}